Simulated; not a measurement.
{"formula": "AcInPuO6", "space_group": "P-31c", "property": "Bader charges", "method": {"name": "r²SCAN+U (U = 1 eV on Pu), with Bader's analysis of the density", "program": "our DFT code", "known_error": "In our tests on over 100 crystals, our DFT code's and VASP's mean charges of an element differed by 0.01 e in the median, and by about 0.3 e at most, in perchlorates, where our DFT code's match a calculation with all the electrons."}, "notes": ["A Bader charge is not an oxidation state: in a salt it's usually smaller, and in an alloy it also counts how the atoms share the space.", "Our own script averages the atoms' charges, and gives any maximum of the density on a bond between two like atoms of a non-metal or metalloid to those atoms.", "The values leave out spin–orbit coupling.", "The remaining notes are on the crystal's structure and ground state.", "With spin–orbit coupling a gap in r²SCAN+U is usually too narrow, so it needn't be nearer the real one than the gap without.", "r²SCAN+U can choose the wrong magnetic order, or give one to a crystal that really has none."], "caution": "The crystal's structure or ground state is in some doubt; see the notes after the results.", "structure": {"cell": {"a": 5.557, "c": 10.826}, "sites": [["In", "2c", "1/3", "2/3", 0.25], ["Ac", "2b", 0, 0, 0], ["Pu", "2d", "2/3", "1/3", 0.25], ["O", "12i", 0.0147, 0.3695, 0.6424]], "relaxed_in": "r²SCAN+U (U = 1 eV on Pu)", "starting_structure": "a calculated one from the Alexandria database"}, "values": {"mean_charges_e": {"In": 1.97, "Ac": 2.41, "Pu": 2.67, "O": -1.18}, "mean_basin_volumes_Å3": {"In": 11.9, "Ac": 23.1, "Pu": 13.8, "O": 16.0}}, "ground_state": {"method": "r²SCAN+U", "program": "our DFT code", "energy_above_hull_meV_per_atom": 108, "magnetic_order": "ferromagnetic", "kind_of_order_is_decided_in_this_method": false}, "notes_on_the_results": {"notes": ["The remaining notes are on the crystal's structure and ground state.", "The ground state's moments on plutonium are the spins alone, without the orbital moments that spin–orbit coupling brings. The real moments on plutonium, and their order, may be quite different, or they may vanish.", "The magnetic order is undecided, since the lowest states are too close to rank with confidence."]}, "run_times": {"this_property": ["Our DFT code, r²SCAN+U single point with Bader charges (18 atoms, 196 k-points, spin-polarised): 25 s on 16 vCPUs (Intel Xeon)."]}}